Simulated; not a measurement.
{"formula": "K2Ca(CO3)2", "space_group": "R-3m", "property": "refractive index and optical absorption", "method": {"name": "r²SCAN by independent particles, moved to HSE06's gap, without excitons, local fields, phonons or spin–orbit coupling", "program": "dft", "known_error": "In our tests on 54 crystals with direct gaps over 1.2 eV, it missed the refractive index measured below the gap by 3% on average, while Abbe numbers were about a quarter too high, and absorption near the edge was often only half the measured."}, "notes": ["Local fields, which are strong in a molecule or a molecular ion, would lower the index most along its bonds, and can halve the birefringence, though they hardly changed a carbonate's.", "The onsets share the error of HSE06's gap. In our tests on 19 crystals other than halides to which it gave over 6 eV, HSE06 missed the measured gap, mostly an edge of absorption, by 0.65 eV on average, and was usually too narrow.", "The remaining notes are on the crystal's structure and ground state.", "The gap in r²SCAN is typically 20 to 30% too narrow, by our tests."], "structure": {"cell": {"a": 5.381, "c": 17.994}, "sites": [["K", "6c", 0, 0, 0.2088], ["Ca", "3a", 0, 0, 0], ["C", "6c", 0, 0, 0.4125], ["O", "18h", 0.1382, 0.8618, 0.5871]], "relaxed_in": "r²SCAN", "starting_structure": "a measured one from the Crystallography Open Database"}, "values": {"refractive_index_at_long_wavelengths": 1.58, "electronic_permittivity": 2.49, "refractive_index_at_589_nm": 1.59, "refractive_index_at_589_nm_by_polarisation": {"across c": 1.64, "along c": 1.49}, "birefringence_at_long_wavelengths": 0.141, "birefringence_at_589_nm": 0.148, "abbe_number": 67, "onset_of_direct_absorption_at_1_per_μm_eV": 7.89, "onset_above_band_gap_eV": 1.54, "onset_of_direct_absorption_at_10_per_μm_eV": 8.2, "direct_absorption_at_589_nm_per_μm": 0, "efficiency_of_an_ideal_solar_cell_0.5_μm_thick_by_direct_absorption_percent": 0.0}, "measured": ["The measured refractive index is 1.453, for visible light polarised along c (quoted by Fleischer et al., U.S. Geological Survey Bulletin 1627, 1984).", "The measured refractive index is 1.605, for visible light polarised in the basal plane (quoted by Fleischer et al., U.S. Geological Survey Bulletin 1627, 1984).", "An index that is measured with visible or near-infrared light lies above its long-wavelength limit, and the more so the nearer the light is to the gap."], "ground_state": {"method": "r²SCAN", "program": "dft", "energy_above_hull_meV_per_atom": 0, "magnetic_order": "none"}, "notes_on_the_results": {"notes": ["Every transition is moved up by 1.21 eV, which makes the least direct gap 6.35 eV, as in HSE06. That is also its band gap.", "The transition across r²SCAN's least direct gap, at Γ, is forbidden or nearly so: its Kane energy 2|p|²/m is under 0.01 eV. The first transition at that point whose mean Kane energy is 1 eV or more lies 1.64 eV higher.", "Direct absorption that is under 1 per μm, but can still matter in a thick piece, begins at the least direct gap of 6.35 eV.", "Some polarisation reaches 1 per μm at 7.85 eV, and at 8.21 eV all of them do, a spread of 0.36 eV. By axis, it is first reached at 7.85 eV across c and 8.21 eV along c.", "Up to 13 eV, the mean ε₂, smoothed, has peaks of 5.4 at 8.9 eV, 2.1 at 10.3 eV and 2.0 at 12.0 eV."]}, "run_times": {"this_property": ["HSE06 single point with band energies (11 atoms, 50 k-points, bands at 3 k-points): 10 s on 16 vCPUs (AMD EPYC).", "r²SCAN single point with independent-particle optics, 2 runs (11 atoms, 128 k-points): 8 s (1 k-point for the optics, 27 empty bands) and 77 s (39 empty bands) on 4 vCPUs (AMD EPYC).", "Together these used 8.3 vCPU-minutes."]}}